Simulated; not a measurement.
{"material": "amorphous SiO₂/largely crystalline HfO₂ with an oxide layer of 75% Al and 25% Ho", "family": "dipole layers between amorphous silica and largely crystalline hafnia", "design": {"dopant": "Al", "codopant": "Ho", "share": 25}, "added_cations_1e14_per_cm2": {"Al": 5.44, "Ho": 1.81}, "method": "Learned potentials made this structure. NEP89 quenched the two films, and PET-MAD relaxed them, and then, with every mass set to 25 u, melted the middle of the stack at 5000 K, held it at 3200 K for 4.5 ps, cooled it to 1400 K in 9 ps and then to 100 K, and relaxed it. r²SCAN in our DFT code at 500 eV (PAW, Γ point, dipole correction) then relaxed it for up to 12 steps, towards 0.12 eV/Å. Atoms tagged 0 stayed where the potentials put them, and those tagged 2 moved as one body. The undoped stacks' and crystalline oxides' values were calculated beforehand in our DFT code, with the same PAW files. A threshold shift is the vacuum step of a blank, which is the same stack with a layer of HfO₂, less this stack's. The learned potential is poor for open 4f shells, so it melted Y in place of Ho, and only the DFT relaxation tells the two apart. There Ho is trivalent, with its 4f electrons held in the core, so their levels are left out of the gap.", "check_against_measurements": "This method missed its check: for six elements, differences between mean shifts were 0.32 V off, where 0.25 was allowed and predicting no change gives 0.44. That supports a large change's direction, and not its size. The other quantities are unchecked. Measured with Al alone, in other stacks: +40 mV for each 10¹⁴/cm² (Suarez-Segovia et al., IEEE Electron Device Letters), and +0.12 V for 0.56 nm of its oxide (Zheng et al., IEEE Transactions on Electron Devices, 2022). No measured shift was compared for Ho.", "limits": "There is no silicon channel, gate metal or fixed charge, and the layer was put at the interface by hand. The potentials have no explicit long-range electrostatics. PET-MAD's energies favour large dipoles more than r²SCAN's do, so it probably exaggerates differences between layers. The slab's free faces can set its gap. The melt's height is fixed by an assumed volume for each oxide, which the added thickness mostly repeats.", "note": "This is one small glass. Its step scatters from glass to glass by 0.6 to 1.2 V, depending on the layer, so only the mean of many is a prediction. A state's shares are as our DFT code divides it among the atoms, and another division would give other shares.", "caution": "Some of these results are doubtful; see the notes after them.", "zero_of_the_shifts": "The blank only adds HfO₂ to HfO₂, which should shift nothing, yet its vacuum step lies 0.26 ± 0.05 V from that of the stack with no layer, for an unknown cause. So the zero of these shifts is unsure by about that much, and those from the blank were mostly more negative than the measured ones.", "threshold_shift_of_all_cells_V": {"mean": 0.084, "standard_error": 0.072, "cells": 127, "mean_from_the_stack_with_no_layer": 0.348}, "r2SCAN": {"vacuum_step_hafnia_less_silica_eV": -1.509, "slab_gap_eV": 4.308, "highest_filled_state_shares": {"O": 0.96, "Si": 0.03, "Hf": 0.0, "Ho": 0.0, "Al": 0.01}, "lowest_empty_state_shares": {"O": 0.39, "Si": 0.0, "Hf": 0.61, "Ho": 0.0, "Al": 0.0}, "threshold_shift_V": -0.118, "largest_force_left_eV_per_angstrom": 0.11, "dopants": {"Al": {"effective_coordination_number": 4.06, "oxygen_bond_angstrom": 1.795, "share_of_its_oxygens_on_Si": 0.37, "share_of_its_oxygens_on_Hf": 0.53}, "Ho": {"effective_coordination_number": 5.46, "oxygen_bond_angstrom": 2.285, "share_of_its_oxygens_on_Si": 0.1, "share_of_its_oxygens_on_Hf": 0.8}}, "Si_O_Si_bridges": 44, "oxygens_on_one_Si": 8, "O_O_bonds": 0}, "structure_from_the_learned_potentials": {"cell_angstrom": [10.5, 10.5, 29.0], "elements": "O O O Si O Si Si Si O O O O O O Si O Si Si O O O O O O Si O Si O O Si Si Si O Si O O O Si Si O O O O O O O O Si O O O Si O Si O O O O O O Si O Si O Si O Si O Si O Si O O O O O O O Hf O O O O O O Hf Hf Hf O Hf O Hf O O Hf O O O O O O O O O O Hf O O Hf O O O O Hf O Hf Hf O O O O Hf O Hf O O Hf O O O Hf Hf O O Hf Hf Hf Hf O Hf Hf O O Hf O Ho O Al O Ho O O Al O O O O O Al O O Al Al Al", "tags": "10100011111111100111100011000101010111110011101110101110000000100111000011211211212212221111122212121121122211221111222221211221111121222221222111111111111111111111", "positions_angstrom": [[3.795, 7.728, 10.983], [4.009, 0.845, 5.952], [1.215, 1.549, 12.241], [4.506, 9.771, 6.067], [3.148, 3.468, 6.42], [2.521, 4.906, 7.016], [3.565, 4.724, 9.891], [9.1, 2.98, 9.456], [5.717, 0.19, 12.762], [8.563, 6.661, 16.796], [9.327, 2.898, 12.662], [9.801, 9.984, 13.202], [2.26, 5.308, 10.619], [8.4, 8.009, 12.682], [3.841, 4.068, 14.37], [4.399, 2.02, 8.313], [7.486, 9.611, 6.259], [4.277, 1.818, 9.952], [5.005, 4.9, 15.111], [3.291, 0.744, 10.705], [7.895, 10.474, 11.421], [7.993, 0.663, 6.118], [10.472, 0.589, 6.502], [8.596, 8.468, 5.845], [6.292, 0.229, 11.271], [6.264, 7.095, 11.678], [9.773, 7.464, 6.4], [3.448, 8.718, 5.356], [9.188, 4.302, 8.53], [2.405, 0.412, 12.066], [3.411, 1.947, 7.015], [7.56, 6.678, 12.524], [0.634, 7.739, 5.511], [0.278, 2.823, 11.918], [2.069, 1.305, 7.673], [1.832, 9.415, 11.812], [1.755, 6.854, 12.494], [8.963, 9.368, 11.972], [2.099, 5.267, 12.214], [7.915, 3.224, 10.534], [2.666, 6.396, 6.308], [0.243, 10.16, 8.898], [9.59, 8.716, 10.608], [3.595, 3.207, 10.371], [0.962, 4.176, 12.546], [9.349, 5.873, 6.328], [5.814, 9.658, 10.104], [2.208, 7.94, 11.288], [1.387, 7.809, 9.886], [8.902, 1.745, 8.396], [3.469, 4.824, 12.957], [9.834, 4.478, 7.041], [4.932, 5.391, 10.385], [8.057, 3.766, 12.069], [10.487, 2.837, 10.314], [1.863, 9.152, 7.196], [10.144, 7.732, 7.977], [6.03, 9.548, 5.486], [9.42, 3.087, 6.236], [0.948, 4.583, 7.19], [9.185, 1.55, 6.796], [3.348, 5.159, 8.374], [5.162, 6.978, 10.506], [7.209, 9.273, 7.822], [2.166, 7.961, 6.082], [5.766, 1.609, 10.55], [0.067, 8.584, 9.332], [8.372, 5.394, 11.967], [1.078, 0.036, 7.558], [4.611, 9.432, 7.665], [5.838, 8.989, 8.62], [5.655, 7.423, 9.008], [10.244, 0.522, 15.979], [5.567, 6.003, 18.078], [1.686, 4.332, 23.591], [0.112, 4.31, 16.093], [7.594, 4.198, 15.857], [4.125, 0.823, 23.641], [9.642, 0.85, 18.15], [8.319, 0.78, 19.713], [1.721, 2.585, 21.635], [8.435, 2.439, 17.806], [1.685, 0.832, 23.588], [6.938, 7.826, 23.592], [0.551, 0.815, 19.977], [5.562, 4.326, 22.118], [0.314, 4.328, 22.116], [8.231, 6.075, 23.216], [3.12, 4.287, 19.771], [7.097, 2.506, 19.43], [5.329, 9.696, 17.973], [1.786, 5.995, 19.486], [5.785, 7.901, 19.969], [4.128, 4.325, 23.642], [5.562, 0.824, 22.119], [9.375, 0.828, 23.644], [5.412, 0.378, 15.699], [1.723, 9.576, 21.634], [7.945, 9.074, 15.244], [9.378, 4.327, 23.642], [2.788, 8.158, 16.493], [0.521, 7.806, 19.968], [9.694, 2.58, 21.826], [0.437, 6.286, 17.935], [3.053, 0.65, 19.176], [8.229, 9.575, 23.217], [9.699, 9.58, 21.828], [4.446, 2.575, 21.828], [6.892, 9.664, 19.502], [4.274, 2.528, 14.323], [6.972, 6.077, 21.633], [9.697, 6.077, 21.822], [3.053, 7.952, 19.287], [4.45, 4.27, 18.315], [8.184, 4.653, 19.052], [8.946, 4.4, 17.14], [8.228, 2.577, 23.219], [4.447, 9.574, 21.826], [6.974, 9.571, 21.635], [6.937, 4.329, 23.589], [1.687, 7.826, 23.585], [4.228, 0.979, 17.492], [1.723, 6.074, 21.63], [9.717, 7.858, 18.073], [2.48, 4.243, 15.235], [4.448, 6.074, 21.826], [0.311, 0.83, 22.118], [5.846, 0.863, 20.004], [0.567, 9.529, 18.008], [5.589, 2.532, 17.994], [1.871, 9.561, 19.624], [1.818, 2.59, 19.465], [9.379, 7.825, 23.638], [8.27, 7.755, 19.406], [0.314, 7.826, 22.113], [5.566, 7.824, 22.119], [2.978, 6.074, 23.214], [2.977, 2.576, 23.217], [4.127, 7.824, 23.642], [6.962, 6.145, 19.559], [2.979, 9.573, 23.216], [6.971, 2.575, 21.636], [6.934, 0.825, 23.589], [4.357, 7.664, 17.697], [5.809, 4.264, 19.977], [1.376, 2.4, 15.937], [2.564, 0.432, 16.407], [4.723, 0.838, 14.047], [3.075, 2.794, 17.63], [1.528, 6.091, 16.017], [6.811, 3.679, 13.069], [8.005, 9.789, 17.683], [1.53, 9.47, 16.375], [3.053, 5.815, 17.705], [0.55, 2.3, 17.94], [5.955, 7.945, 16.292], [0.226, 8.419, 15.68], [7.187, 6.317, 14.126], [7.468, 7.361, 15.572], [3.14, 0.332, 13.482], [0.65, 4.313, 19.952], [9.613, 9.684, 14.917], [6.612, 4.596, 14.535], [6.574, 9.659, 16.392]]}, "structure_after_r2SCAN": {"cell_angstrom": [10.5, 10.5, 29.0], "elements": "O O O Si O Si Si Si O O O O O O Si O Si Si O O O O O O Si O Si O O Si Si Si O Si O O O Si Si O O O O O O O O Si O O O Si O Si O O O O O O Si O Si O Si O Si O Si O Si O O O O O O O Hf O O O O O O Hf Hf Hf O Hf O Hf O O Hf O O O O O O O O O O Hf O O Hf O O O O Hf O Hf Hf O O O O Hf O Hf O O Hf O O O Hf Hf O O Hf Hf Hf Hf O Hf Hf O O Hf O Ho O Al O Ho O O Al O O O O O Al O O Al Al Al", "tags": "10100011111111100111100011000101010111110011101110101110000000100111000011211211212212221111122212121121122211221111222221211221111121222221222111111111111111111111", "positions_angstrom": [[3.762, 7.708, 10.955], [4.009, 0.845, 5.952], [1.201, 1.519, 12.185], [4.506, 9.771, 6.067], [3.148, 3.468, 6.42], [2.521, 4.906, 7.016], [3.554, 4.717, 9.883], [9.108, 2.979, 9.442], [5.694, 0.32, 12.694], [8.36, 6.867, 16.685], [9.379, 2.963, 12.635], [9.787, 10.075, 12.976], [2.249, 5.337, 10.594], [8.411, 8.023, 12.6], [3.828, 4.205, 14.254], [4.399, 2.02, 8.313], [7.486, 9.611, 6.259], [4.242, 1.828, 9.927], [5.074, 4.76, 15.108], [3.262, 0.723, 10.634], [7.847, 10.488, 11.304], [7.993, 0.663, 6.118], [10.472, 0.589, 6.502], [8.596, 8.468, 5.845], [6.257, 0.281, 11.202], [6.238, 7.145, 11.628], [9.773, 7.464, 6.4], [3.448, 8.718, 5.356], [9.188, 4.302, 8.53], [2.362, 0.37, 11.973], [3.411, 1.947, 7.015], [7.535, 6.711, 12.452], [0.634, 7.739, 5.511], [0.314, 2.822, 11.87], [2.069, 1.305, 7.673], [1.765, 9.388, 11.715], [1.741, 6.846, 12.498], [8.913, 9.38, 11.832], [2.15, 5.277, 12.19], [7.93, 3.199, 10.529], [2.666, 6.396, 6.308], [0.243, 10.16, 8.898], [9.501, 8.677, 10.495], [3.536, 3.202, 10.369], [1.102, 4.102, 12.542], [9.349, 5.873, 6.328], [5.75, 9.688, 10.079], [2.176, 7.907, 11.249], [1.349, 7.759, 9.86], [8.902, 1.745, 8.396], [3.619, 4.944, 12.808], [9.834, 4.478, 7.041], [4.929, 5.376, 10.364], [8.071, 3.772, 12.046], [10.511, 2.859, 10.277], [1.863, 9.152, 7.196], [10.144, 7.732, 7.977], [6.03, 9.548, 5.486], [9.42, 3.087, 6.236], [0.948, 4.583, 7.19], [9.185, 1.55, 6.796], [3.348, 5.159, 8.374], [5.134, 6.967, 10.479], [7.209, 9.273, 7.822], [2.166, 7.961, 6.082], [5.742, 1.662, 10.493], [0.061, 8.579, 9.302], [8.334, 5.405, 11.924], [1.078, 0.036, 7.558], [4.611, 9.432, 7.665], [5.838, 8.989, 8.62], [5.655, 7.423, 9.008], [10.148, 0.683, 15.688], [5.46, 6.248, 17.661], [1.438, 4.611, 23.177], [0.116, 4.677, 15.728], [7.786, 4.381, 15.699], [3.877, 1.102, 23.227], [9.49, 1.116, 17.797], [8.117, 1.027, 19.362], [1.474, 2.864, 21.22], [8.302, 2.693, 17.53], [1.437, 1.111, 23.173], [6.69, 8.105, 23.178], [0.339, 1.12, 19.55], [5.315, 4.605, 21.704], [0.067, 4.607, 21.701], [7.983, 6.354, 22.801], [2.921, 4.569, 19.372], [6.922, 2.796, 19.056], [5.138, 9.96, 17.668], [1.647, 6.27, 19.106], [5.539, 8.131, 19.511], [3.88, 4.604, 23.228], [5.315, 1.103, 21.705], [9.128, 1.107, 23.229], [5.357, 0.655, 15.473], [1.476, 9.855, 21.219], [7.856, 9.212, 14.981], [9.131, 4.606, 23.227], [2.682, 8.523, 16.28], [0.292, 8.091, 19.585], [9.446, 2.858, 21.411], [0.282, 6.538, 17.588], [2.868, 0.953, 18.863], [7.981, 9.854, 22.803], [9.451, 9.859, 21.414], [4.198, 2.854, 21.414], [6.713, 9.949, 19.124], [3.87, 2.596, 14.196], [6.725, 6.356, 21.218], [9.449, 6.356, 21.408], [2.844, 8.196, 19.031], [4.297, 4.56, 17.899], [8.045, 4.854, 18.835], [9.102, 4.592, 17.01], [7.98, 2.856, 22.804], [4.2, 9.853, 21.411], [6.726, 9.85, 21.22], [6.69, 4.608, 23.174], [1.439, 8.104, 23.171], [4.1, 1.253, 17.203], [1.476, 6.352, 21.215], [9.576, 8.136, 17.807], [2.488, 4.656, 15.023], [4.2, 6.353, 21.411], [0.064, 1.109, 21.704], [5.617, 1.15, 19.593], [0.425, 9.792, 17.674], [5.438, 2.828, 17.599], [1.725, 9.848, 19.244], [1.618, 2.896, 19.06], [9.131, 8.104, 23.224], [8.076, 8.086, 19.115], [0.067, 8.105, 21.699], [5.318, 8.103, 21.704], [2.731, 6.353, 22.8], [2.73, 2.855, 22.802], [3.88, 8.103, 23.228], [6.848, 6.409, 19.131], [2.731, 9.852, 22.802], [6.723, 2.854, 21.221], [6.687, 1.104, 23.174], [4.256, 7.952, 17.479], [5.593, 4.553, 19.57], [1.366, 2.788, 15.592], [2.427, 0.749, 16.128], [4.596, 0.975, 13.883], [2.896, 3.072, 17.282], [1.425, 6.484, 15.68], [6.828, 3.647, 13.049], [7.851, 10.072, 17.337], [1.397, 9.789, 16.055], [2.926, 6.15, 17.374], [0.32, 2.696, 17.515], [5.818, 8.21, 16.014], [0.151, 8.593, 15.41], [7.089, 6.384, 14.026], [7.328, 7.526, 15.396], [3.119, 0.232, 13.364], [0.424, 4.592, 19.524], [9.517, 9.832, 14.672], [6.681, 4.634, 14.474], [6.48, 9.89, 16.057]]}, "notes_on_the_results": {"known_limit": "Where our DFT code holds a lanthanide's 4f shell in the core, it uses pslibrary's PAW files with an added f projector. That projector was set by agreement with VASP, so a repeat in VASP isn't wholly independent. "}, "run_times": ["melt and quench of 2 cells with the learned potential PET-MAD, 64 runs (164 atoms): 3,241 to 6,886 s each on 4 vCPUs (AMD EPYC, Intel Xeon).", "r²SCAN relaxation in our DFT code, 128 runs (164 atoms): 120 to 968 s each on 16 vCPUs (AMD EPYC, Intel Xeon).", "HSE06 single point in our DFT code, 4 runs (164 atoms): 566 to 756 s each on 16 vCPUs (AMD EPYC, Intel Xeon)."]}